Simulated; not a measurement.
{"formula": "Ga2Po5", "space_group": "I4/m", "property": "relaxed structure and formation energy", "method": {"name": "r²SCAN+rVV10", "program": "our DFT code", "known_error": "On compounds with a large volume per atom in our tests, it missed measured formation enthalpies by 0.06 eV per atom and volumes by 1.7% on average."}, "notes": ["A learned potential took the relaxation's first steps, and DFT finished it. No distortion of lower symmetry was looked for, except any that an order of spins or orbitals brings, so the crystal may be unstable against one.", "The values with spin–orbit coupling rest on a further run, with no atom moved. All the others leave it out. In our tests on six compounds, our DFT code and VASP differed by 0.01 eV per atom on average in the coupling's effect on the formation energy.", "The hull is built from a list of measured and predicted phases of these elements, in the same method. Most of those were relaxed by a learned potential and then loosely by DFT, which in a few left the potential's cell as it was.", "Without spin–orbit coupling, which lowers free atoms of Tl, Pb, Bi and Po, the cohesive energy is too high.", "The density takes Po's mass number as 209.", "A label such as Po1 counts that element's sites, in the structure's order.", "Nearly all the compounds of Po from which the hull is built are copies of like elements' compounds, so a missing competing phase is likelier than usual.", "Polonium has no stable isotope, so this crystal is radioactive.", "Its two gaps alone don't show whether spin–orbit coupling has inverted the bands.", "Without spin–orbit coupling, the gap in r²SCAN+rVV10 of a compound of Pb, Bi or Po can be far wider than the real one, as it is in PbTe and Bi₂Te₃.", "With spin–orbit coupling a gap in r²SCAN+rVV10 is usually too narrow, unless the bands are inverted, so it needn't be nearer the real one than the gap without."], "structure": {"cell": {"a": 8.229, "c": 7.032}, "sites": [["Ga", "4d", 0, 0.5, 0.25], ["Po", "2a", 0, 0, 0], ["Po", "8h", 0.1958, 0.3343, 0]], "relaxed_in": "r²SCAN+rVV10", "before_relaxation": {"source": "a guess, made by putting other elements into another crystal's structure, with its cell estimated from like compounds, by learned potentials and a fit to DFT's volumes", "space_group": "I4/m", "cell": {"a": 8.426, "c": 7.117}, "sites": [["Ga", "4d", 0, 0.5, 0.25], ["Po", "2a", 0, 0, 0], ["Po", "8h", 0.1866, 0.3336, 0]]}}, "values": {"formation_energy_eV_per_atom": -0.165, "energy_above_hull_meV_per_atom": 0, "cohesive_energy_eV_per_atom": 2.78, "band_gap_eV": 0.77, "gap_is_direct": true, "least_direct_gap_eV": 0.77, "density_g_per_cm3": 8.26, "volume_Å3_per_atom": 34.02, "magnetic_order": "none", "formation_energy_with_spin_orbit_eV_per_atom": -0.097, "band_gap_with_spin_orbit_eV": 0.37, "least_direct_gap_with_spin_orbit_eV": 0.45, "dimensions_of_bonding": 3, "is_polar": false, "nearest_neighbours_Å": {"Ga–Po": 2.75, "Po–Po": 3.19}, "neighbours": {"Ga": "4 Po at 2.75 Å [tetrahedron, angles 100 to 114°]", "Po1": "4 Po at 3.19 Å [square]", "Po2": "2 Ga at 2.75 Å (80° apart) and 1 Po at 3.19 Å"}, "shortest_distances_of_other_pairs_Å": {"Ga–Ga": 3.52}, "lowest_mixture_of_other_formulas": [{"formula": "GaPo", "space_group": "C2/m", "share_of_atoms": 0.571, "formation_energy_eV_per_atom": -0.25, "structure_is_by_analogy": true}, {"formula": "Po", "space_group": "P3_221", "share_of_atoms": 0.429, "formation_energy_eV_per_atom": -0.024, "lies_below_the_elements_reference": true, "structure_is_by_analogy": true}], "energy_above_that_mixture_meV_per_atom": -12}, "notes_on_the_results": {"notes": ["The formation energy is relative to α-Ga and simple cubic Po.", "Another structure of this formula, one built by analogy with a form of Al₂Te₅, in space group C2/m, lies 6 meV per atom above the crystal.", "The relaxed crystal is itself among the listed phases, one built by analogy with a form of Ga₂Te₅.", "No moments survive from a start with parallel spins.", "The band gap is direct, at a point near k = (0.5, 0.5, 0.26). Here k is in the reciprocal axes of the conventional cell."]}, "run_times": {"relaxation_and_ground_state": ["The learned potential PET-MAD, first guess at the structure, which DFT may not use (7 atoms): 11 s on 4 vCPUs (Intel Xeon).", "Our DFT code, r²SCAN+rVV10 single point, 3 runs (7 atoms): from 16 s (45 k-points) to 51 s (45 k-points, spin-polarised) on 4 vCPUs (Intel Xeon), summing to 1.8 min.", "Our DFT code, r²SCAN+rVV10 relaxation (7 atoms, 45 k-points, 9 steps): 2.4 min on 4 vCPUs (Intel Xeon).", "Our DFT code, r²SCAN+rVV10 single point with band energies (7 atoms, 96 k-points, bands at 90 k-points): 9 s on 16 vCPUs (Intel Xeon).", "Our DFT code, r²SCAN+rVV10 single point with band energies, 2 runs (7 atoms, 96 k-points): 27 s (bands at 15 k-points) and 35 s (bands at 41 k-points) on 4 vCPUs (Intel Xeon).", "Our DFT code, r²SCAN+rVV10+SOC single point with band energies, 2 runs (7 atoms, 45 k-points): 17 s (bands at 10 k-points) and 6.2 min (with a search for the band edges over many further k-points) on 16 vCPUs.", "Together these used 2.1 vCPU-hours."]}}